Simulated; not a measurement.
{"formula": "KAuSe", "space_group": "Cmcm", "property": "point defect", "of": {"defect": "Au on K's site"}, "method": {"name": "r²SCAN+rVV10 supercell at one k-point, searched from several starting structures in PBEsol, corrected for its size, and set against HSE06's band edges", "program": "VASP 6.6.1, with our DFT code for the band edges and the permittivity, and pydefect 0.10.1 for the correction"}, "notes": ["Charges from +2 to −2 were calculated, in a supercell of 48 atoms whose images lie 12.3 Å apart. There, at one mean-value k-point, away from Γ, VASP relaxed 16 defect structures with PBEsol, and then, with r²SCAN+rVV10, the best at each charge that the defect held. A relaxation stops, often at its first step in the second functional, once it is predicted to gain under 4 meV more in the first or 8 meV in the second, and that gain is counted. One that runs out of steps may have up to 50 meV left. The size correction (after Kumagai and Oba) uses a static permittivity of 5.5 to 10.7 by axis.", "Where Au has a partly filled d or f shell, its levels are less sure, since r²SCAN misplaces such a shell.", "An electron that might trap itself beside it wasn't sought. Only the nearest neighbours are listed, so longer bonds may be left out. HSE06 often makes so wide a gap too narrow, by a few tenths of an eV or, in the widest, by over 2 eV, so levels may lie further from one edge or both than is given, and one just inside the true gap may be missed. The edges' error also passes into the formation energies of charged states, and of those with a shallow or localised carrier.", "The remaining notes are on the crystal's structure and ground state.", "The gap in r²SCAN+rVV10 is typically 20 to 30% too narrow, by our tests.", "With spin–orbit coupling a gap in r²SCAN+rVV10 is usually too narrow, so it needn't be nearer the real one than the gap without."], "structure": {"cell": {"a": 6.413, "b": 8.099, "c": 6.593}, "sites": [["K", "4c", 0, 0.3641, 0.25], ["Au", "4a", 0, 0, 0], ["Se", "4c", 0, 0.7785, 0.25]], "relaxed_in": "r²SCAN+rVV10", "starting_structure": "a measured one from the Crystallography Open Database"}, "values": {"host_band_gap_eV": 2.74, "stable_charges": [0, -2], "transition_levels": [{"charges": "0/-2", "above_valence_band_eV": 2.18, "below_conduction_band_eV": 0.56}], "formation_energy_with_fermi_level_at_valence_band_top_eV": {"0": 0.42, "-1": 2.96, "-2": 4.79}, "formation_energy_with_fermi_level_in_mid_gap_eV": 0.42, "growth_for_these_energies": {"favours_the_defect": "most", "chemical_potentials_from_elements_at_0_K_eV": {"Au": 0.0, "K": -2.09}, "in_equilibrium_with": ["elemental Au", "solid KAuSe₂ from the Materials Project"]}, "opposite_growth": {"chemical_potentials_from_elements_at_0_K_eV": {"Au": 0.0, "K": -1.75}, "in_equilibrium_with": ["solid K₃AuSe₂ from the Materials Project"], "adds_to_formation_energy_eV": 0.34}, "capture_of_a_carrier": {"charge_before": -2, "captures": "hole", "zero_phonon_line_eV": 1.83, "relaxation_energy_eV": 0.57, "mean_phonon_energy_meV": 9, "huang_rhys_factor": 61.9, "classical_barrier_to_nonradiative_capture_eV": 0.69, "emission_peak_if_radiative_eV": 1.26, "emission_width_at_300_K_eV": 0.41}}, "ground_state": {"method": "r²SCAN+rVV10", "program": "our DFT code", "energy_above_hull_meV_per_atom": 0, "magnetic_order": "none"}, "notes_on_the_results": {"notes": ["Aligned by the mean electrostatic potential, HSE06's valence-band top lies 0.38 eV below r²SCAN+rVV10's, and its conduction-band bottom 0.18 eV above r²SCAN+rVV10's, whose gap is 2.18 eV with the supercell's settings. These values leave out spin–orbit coupling, which narrows the ground state's gap by 0.12 eV. Unless it is said below, a deep level stays put while those edges move, so its depth changes by that edge's shift.", "The level (0/−2) takes more than one electron at once (negative U), and there the charge −1 lies 0.35 eV higher.", "At a charge of 0, it has 4 Se at 2.49 to 3.59 Å, 6 Au at 2.95 to 3.79 Å and 2 K at 4.05 Å, where K had 5 Se at 3.28 to 3.49 Å, 6 Au at 3.38 to 3.77 Å and 2 K at 3.96 Å (of which 1 Se is now 4.04 Å away), and lies 0.5 Å off the site, and 2 Se atoms have moved 0.7 to 0.8 Å towards the defect's site. At a charge of −2, it has 5 Au at 2.58 to 3.48 Å, 2 Se at 2.63 to 3.58 Å and 2 K at 3.41 to 3.86 Å, where K had 5 Se at 3.28 to 3.49 Å, 6 Au at 3.38 to 3.77 Å and 2 K at 3.96 Å (of which 1 Au is now 4.37 Å away and 3 Se are now 3.84 to 4.39 Å away), and lies 0.6 Å off the site, and one Au atom has moved 1.6 Å towards the defect's site.", "At a charge of −2 the defect can capture a hole from the valence-band top, which frees 1.83 eV. The atoms then move, by 13.2 amu^½ Å in mass-weighted distance, and give 0.57 eV to phonons, so the emission peaks at 1.26 eV. Of that relaxation, 0.11 eV is the correction for the cell's size, mostly for the ions' polarisation beyond it. The motion and its forces are only those within the cell. By the forces that set off that motion, the phonons' mean energy is 9 meV, and so the Huang–Rhys factor is 62. That makes the band 0.17 eV wide at half its height in the cold, and 0.41 eV at 300 K. The two states' parabolas cross 0.69 eV up, which is the classical barrier to capture without light. Any error in HSE06's gap passes into these energies. This capture is at the level (−1/−2), 1.83 eV above the valence-band top and 0.91 eV below the conduction-band bottom. That isn't among the levels above, since the state at a charge of −1 misses being stable by 0.35 eV where it comes nearest. In that state, with one unpaired electron and 78% of the atoms' spin on two Se and two Au, it has 2 Se at 2.59 to 3.50 Å, 5 Au at 2.68 to 3.78 Å and 2 K at 3.67 Å, where K had 5 Se at 3.28 to 3.49 Å, 6 Au at 3.38 to 3.77 Å and 2 K at 3.96 Å (of which 1 Au is now 4.14 Å away and 3 Se are now 3.71 to 3.87 Å away), and lies 0.3 Å off the site, and one Au atom has moved 1.1 Å towards the defect's site. Stiff modes rule the phonons' mean energy, so the Huang–Rhys factor is a lower bound. In our tests in GaN, this method's emission peaks were 0.15 to 0.9 eV too low.", "With the Fermi level less than 0.34 eV below the conduction-band bottom its energy is below zero, so it would form until it had pushed the Fermi level back."], "on_the_method": {"known_error": "This sort of defect wasn't checked systematically, but donors' levels deeper than 0.1 eV were 0.4 eV from measured ones on average, and anion vacancies' 0.6 eV; formation energies were 0.5 eV off for Schottky and Frenkel pairs, nearly all in halides, and a like calculation of neutral oxygen vacancies was 0.8 eV off."}}, "run_times": {"this_property": ["Our DFT code, r²SCAN single point, 2 runs (6 atoms): 7 s (60 k-points) and 9 s (216 k-points) on 4 vCPUs (AMD EPYC).", "Our DFT code, r²SCAN single point with band energies, 3 runs (6 atoms, 60 k-points): from 7 s (bands at 16 k-points) to 11 s (bands at 76 k-points) on 4 vCPUs (AMD EPYC), summing to 26 s.", "Our DFT code, HSE06 single point with band energies (6 atoms, 64 k-points, bands at 3 k-points): 45 s on 16 vCPUs (AMD EPYC).", "Our DFT code, r²SCAN single point with band energies (6 atoms, 180 k-points, bands at 4 k-points): 11 s on 4 vCPUs (AMD EPYC).", "Our DFT code, r²SCAN DFPT Γ-point phonons, permittivity and Born charges with their ground state (6 atoms, 108 k-points, further k-points of its own for the field's response): 31 s on 16 vCPUs (AMD EPYC).", "pydefect, finite-size charge corrections, 17 runs: 2 to 3 s each on 4 vCPUs, summing to 35 s.", "Its runs, timed or not, include those on the perfect crystal, and any on an element, but not those behind its hull of competing phases."]}}